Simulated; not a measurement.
{"formula": "Na3AgO2", "space_group": "Ibam", "property": "point defect", "of": {"defect": "Ag vacancy"}, "method": {"name": "r²SCAN supercell at one k-point, searched from several starting structures in PBEsol, corrected for its size, and set against HSE06's band edges", "program": "VASP 6.6.1, with our DFT code for the band edges and the permittivity, and pydefect 0.10.1 for the correction", "known_error": "This sort of defect wasn't checked systematically, but donors' levels deeper than 0.1 eV were 0.4 eV from measured ones on average, and anion vacancies' 0.6 eV, and localised holes were up to 0.8 eV too deep; formation energies were 0.5 eV off for Schottky and Frenkel pairs, nearly all in halides, and a like calculation of neutral oxygen vacancies was 0.8 eV off."}, "notes": ["Charges from +1 to −1 were calculated, in a supercell of 60 atoms whose images lie 10.2 Å apart. There, at one mean-value k-point, away from Γ, VASP relaxed nine defect structures with PBEsol, and then, with r²SCAN, the best at each charge that the defect held. A relaxation stops, often at its first step in the second functional, once it is predicted to gain under 4 meV more in the first or 8 meV in the second, and that gain is counted. One that runs out of steps may have up to 50 meV left. The size correction (after Kumagai and Oba) uses a static permittivity of 6.8 to 7.1 by axis.", "The remaining notes are on the crystal's structure and ground state.", "r²SCAN puts Cu's and Ag's filled d levels too high, so such a compound's gap is typically 0.8 to 1.5 eV too narrow, and can close."], "caution": "Some of these results are doubtful; see the notes after them.", "structure": {"cell": {"a": 5.432, "b": 10.843, "c": 5.882}, "sites": [["Na", "4a", 0, 0, 0.25], ["Na", "8g", 0, 0.2604, 0.25], ["Ag", "4d", 0.5, 0, 0], ["O", "8j", 0.2258, 0.1353, 0]], "relaxed_in": "r²SCAN", "starting_structure": "a measured one from the Crystallography Open Database"}, "values": {"host_band_gap_eV": 2.28, "stable_charges": [0, -1], "further_charges_may_be_stable": true, "transition_levels": [{"charges": "0/-1", "above_valence_band_eV": 0.87, "below_conduction_band_eV": 1.41, "kind": "hole localised at the defect"}], "formation_energy_with_fermi_level_at_valence_band_top_eV": {"0": 0.97, "-1": 1.83}, "formation_energy_with_fermi_level_in_mid_gap_eV": 0.7, "growth_for_these_energies": {"favours_the_defect": "most", "chemical_potentials_from_elements_at_0_K_eV": {"Ag": -0.32}, "in_equilibrium_with": ["O₂ gas at 1000 K and 1 bar", "solid Na₂O from the Materials Project"]}, "opposite_growth": {"chemical_potentials_from_elements_at_0_K_eV": {"Ag": 0.0}, "in_equilibrium_with": ["elemental Ag"], "adds_to_formation_energy_eV": 0.32}, "unpaired_electrons": {"0": 1, "-1": 0}, "capture_of_a_carrier": {"charge_before": 0, "captures": "electron", "zero_phonon_line_eV": 1.41, "relaxation_energy_eV": 0.52, "mean_phonon_energy_meV": 38, "huang_rhys_factor": 13.5, "classical_barrier_to_nonradiative_capture_eV": 0.38, "emission_peak_if_radiative_eV": 0.89, "emission_width_at_300_K_eV": 0.42}}, "ground_state": {"method": "r²SCAN", "program": "our DFT code", "energy_above_hull_meV_per_atom": 0, "magnetic_order": "none"}, "notes_on_the_results": {"notes": ["Aligned by the mean electrostatic potential, HSE06's valence-band top lies 0.53 eV below r²SCAN's, and its conduction-band bottom 0.20 eV above r²SCAN's, whose gap is 1.55 eV with the supercell's settings. Unless it is said below, a deep level stays put while those edges move, so its depth changes by that edge's shift.", "At the level (0/−1) the hole is localised on a single O (one with 6 Na neighbours). Its energy is taken from the orbital that it empties, in the distorted cell with that orbital filled, since r²SCAN would spread it out, and moves with the valence-band top from r²SCAN to HSE06. It isn't known whether the defect can turn positive, since no starting structure put a second hole into the first one's distortion.", "At a charge of −1, its 2 nearest O (at first 2.09 Å away) move about 0.2 Å outwards. At a charge of 0 the defect has the localised hole. 83% of its orbital is on one O. The O's 6 bonds to Na, of 2.24 to 2.31 Å, lengthen by between 0.05 and 0.12 Å.", "At a charge of 0 the defect can capture an electron from the conduction-band bottom, which frees 1.41 eV. The atoms then move, by 1.8 amu^½ Å in mass-weighted distance, and give 0.52 eV to phonons, so the emission peaks at 0.89 eV. Of that relaxation, 0.25 eV is the correction for the cell's size, mostly for the ions' polarisation beyond it. The motion and its forces are only those within the cell. By the forces that set off that motion, the phonons' mean energy is 38 meV, and so the Huang–Rhys factor is 13. That makes the band 0.33 eV wide at half its height in the cold, and 0.42 eV at 300 K. The two states' parabolas cross 0.38 eV up, which is the classical barrier to capture without light. Any error in HSE06's gap passes into these energies. Stiff modes rule the phonons' mean energy, so the Huang–Rhys factor is a lower bound. In our tests in GaN, this method's emission peaks were 0.15 to 0.9 eV too low.", "With the Fermi level at the valence-band top, the formation energy is 3.15 eV at a charge of +1. By these runs that charge is never stable, and in a larger cell the defect may not keep it.", "O₂ is taken as no richer than at 1000 K and 1 bar, and all else is at 0 K. With the Fermi level less than 0.44 eV below the conduction-band bottom its energy is below zero, so it would form until it had pushed the Fermi level back.", "The remaining notes are on the crystal's structure and ground state.", "Learned potentials relaxed some other structures of this formula and put them higher, and DFT didn't calculate them, so one may still be lower."]}, "run_times": {"this_property": ["Our DFT code, r²SCAN single point (12 atoms, 72 k-points): 8 s on 4 vCPUs (AMD EPYC).", "Our DFT code, HSE06 single point with band energies (12 atoms, 75 k-points, bands at 1 k-point): 37 s on 16 vCPUs (AMD EPYC).", "Our DFT code, r²SCAN single point with band energies (12 atoms, 135 k-points, bands at 4 k-points): 12 s on 4 vCPUs (AMD EPYC).", "Our DFT code, r²SCAN DFPT Γ-point phonons, permittivity and Born charges with their ground state (12 atoms, 96 k-points, further k-points of its own for the field's response): 38 s on 16 vCPUs (AMD EPYC).", "pydefect, finite-size charge corrections, 11 runs: 2 to 3 s each on 4 vCPUs, summing to 23 s.", "Its runs, timed or not, include those on the perfect crystal, and any on an element, but not those behind its hull of competing phases."]}}